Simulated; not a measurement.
{"material": "amorphous Ge₂₄Ag₉Te₆₇", "nominal_atomic_percent": {"Ag": 9.0, "Ge": 24.0, "Te": 67.0}, "how_its_cells_were_made": "The learned potential PET-MAD-S 1.6 cooled 6 melts of about 100 atoms (starting temperature 900 to 1000 K) at 6.9 to 7.8 K/ps, under 1 GPa and with its pressure corrected to DFT's, to 45% of their starting temperature, and then to 300 K in a few ps. VASP, in r²SCAN+rVV10 without spin, then relaxed each glass's atoms and volume at 0 K. The melts were cooled under a load, which was chosen to bring six trial glasses near their measured densities. So fast a quench leaves more disorder than a real glass has, and the composition may really crystallise or unmix.", "cell": "Number 2 of 6. One cell's values scatter about the glass's.", "atoms_in_the_cell": {"Ag": 10, "Ge": 24, "Te": 68}, "structure": {"method": "A learned potential's quench, last relaxed in r²SCAN+rVV10 by our DFT code.", "cubic_cell_side_angstrom": 14.83, "positions_angstrom": {"Ag": [[6.73, 4.6, 10.7], [4.5, 9.24, 1.11], [12.93, 1.96, 9.97], [4.97, 6.77, 10.3], [10.14, 2.69, 12.69], [3.89, 14.47, 11.09], [7.45, 13.92, 14.45], [10.58, 6.77, 9.27], [5.08, 8.61, 8.08], [14.36, 6.48, 12.8]], "Ge": [[3.2, 11.7, 4.24], [3.56, 13.74, 6.86], [11.68, 9.64, 10.46], [13.21, 0.36, 13.76], [10.47, 0.31, 1.8], [8.97, 11.2, 3.18], [3.15, 7.14, 0.37], [5.91, 4.57, 7.06], [13.56, 5.2, 7.28], [7.48, 2.88, 0.57], [10.69, 14.24, 7.95], [1.52, 2.86, 5.57], [11.09, 8.71, 0.26], [5.66, 11.05, 11.62], [12.27, 11.79, 6.64], [8.31, 6.74, 5.24], [1.16, 2.03, 12.66], [8.32, 8.43, 12.59], [14.47, 8.69, 1.01], [1.09, 11.05, 7.01], [0.59, 1.78, 1.96], [10.71, 8.89, 3.32], [14.18, 9.02, 9.39], [9.09, 2.9, 8.78]], "Te": [[7.61, 1.62, 13.16], [10.94, 13.98, 14.3], [13.24, 14.13, 7.35], [7.01, 3.93, 4.76], [6.9, 5.45, 0.21], [2.29, 0.94, 3.7], [7.16, 11.21, 5.19], [5.67, 8.5, 12.46], [6.43, 2.51, 8.64], [3.91, 0.81, 0.17], [9.75, 2.84, 1.88], [11.56, 12.09, 4.16], [5.98, 7.95, 4.07], [10.23, 11.67, 8.27], [9.99, 2.77, 6.29], [3.25, 2.39, 11.01], [12.94, 10.86, 0.69], [13.72, 9.51, 6.7], [11.92, 7.95, 12.62], [6.82, 13.17, 8.02], [2.3, 8.36, 9.3], [13.43, 2.87, 3.24], [12.5, 2.92, 14.08], [11.84, 12.11, 11.46], [13.45, 6.45, 9.58], [2.62, 5.55, 9.14], [7.14, 9.1, 1.64], [3.16, 9.71, 6.01], [1.11, 11.53, 9.62], [1.17, 13.13, 5.27], [12.28, 0.32, 3.73], [0.15, 14.4, 0.67], [9.33, 6.27, 13.72], [8.9, 10.41, 14.18], [14.03, 3.87, 11.94], [13.02, 6.54, 1.1], [3.32, 1.58, 7.16], [3.56, 12.27, 12.76], [1.73, 3.48, 0.3], [8.94, 0.08, 6.17], [14.47, 0.1, 11.43], [6.61, 14.56, 10.45], [4.95, 5.36, 3.42], [1.77, 5.6, 2.14], [14.38, 2.81, 7.74], [0.89, 8.97, 3.25], [4.77, 12.88, 0.39], [12.21, 6.39, 3.98], [9.02, 8.96, 10.14], [10.97, 5.67, 6.66], [10.34, 0.94, 10.06], [9.53, 4.62, 10.7], [5.04, 3.89, 12.74], [2.45, 10.92, 1.83], [5.49, 1.95, 2.06], [9.55, 9.18, 5.75], [9.55, 6.43, 2.81], [1.99, 14.23, 9.01], [5.02, 11.18, 9.09], [14.01, 11.47, 13.01], [2.97, 5.84, 12.87], [8.26, 13.78, 2.27], [3.43, 5.32, 6.44], [0.18, 6.36, 5.5], [7.84, 12.47, 12.05], [5.33, 13.19, 4.02], [6.98, 6.64, 8.26], [1.22, 8.49, 13.76]]}}, "density": {"method": "The volume that VASP's r²SCAN+rVV10 gave after the learned potential's quench.", "known_error": "It was about 4% under the measured density in 32 chalcogenide glasses and films.", "g_per_cm3": 5.85}, "thermal_conductivity": {"method": "Calculated by the harmonic theory of Allen and Feldman, in r²SCAN+rVV10 without spin, by our plane-wave PAW DFT code. That relaxed the cell's atoms again at its volume, to 0.003 eV/Å, and found its force constants by perturbation theory, at 420 eV and Γ. They were interpolated to 4×4×4 wavevectors, with the long-ranged forces of the Born charges. A mode's diffusivity sums its couplings to the others by the heat flux, and we gave that sum's delta function a Gaussian's standard deviation of 0.28 meV, which is four spacings of the lower half of the modes. The modes have Bose–Einstein statistics, and the structure is frozen at every temperature. Anharmonicity, the long free paths of sound waves, any electrons' heat and a film's interfaces are left out.", "known_error": "It usually reads low, and it failed its check on changes. For about 35 chalcogenide glasses and films at room temperature, it gave a median of about 0.75 of the measured value, and 0.6 to 1.15 for eight in ten. Most bulk selenides read about 0.7, as did Ge₂Sb₂Te₅, the best-measured film, while one laboratory's films and two Te-rich glasses mostly read high. It followed the changes among bulk Ge–Ga–Se glasses, but among like tellurides it did worse than assuming none. Other temperatures are unchecked, and many such glasses soften or crystallise below 600 K.", "at_300_k_w_per_m_k": 0.151, "along_x_y_and_z_at_300_k_w_per_m_k": [0.159, 0.151, 0.142], "by_temperature_w_per_m_k": {"100 K": 0.142, "150 K": 0.147, "200 K": 0.149, "250 K": 0.15, "300 K": 0.151, "400 K": 0.151, "500 K": 0.152, "600 K": 0.152}}, "dielectric_response": {"method": "Perturbation theory in r²SCAN+rVV10 by our DFT code, on one shifted k-point, with the ions' part from the harmonic modes at Γ. One soft mode can dominate that part in a cell.", "known_error": "These weren't checked against measurements, and defect levels in a quenched cell's gap can inflate them. In 99 chalcogenide cells the electronic constant was a median 6% above that of a method in VASP, and the static one 9%. In this cell, the program warned that the k-points may be too few for this response.", "electronic_dielectric_constant": 18.4, "static_dielectric_constant": 37.3, "mean_born_charges_e": {"Ag": 0.99, "Ge": 2.41, "Te": -1.0}}, "run_times": ["r²SCAN+rVV10 relaxation, perturbation theory with a field and Allen–Feldman sums in our DFT code (102 atoms): 4,907 s on 16 vCPUs (AMD EPYC)."]}